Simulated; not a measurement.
{"formula": "C14H10BrNO2", "space_group": "P-1", "property": "spin–orbit splittings at the band edges", "method": {"name": "r²SCAN with spin–orbit coupling", "program": "dft", "known_error": "In our tests on 11 semiconductors with no atom heavier than tellurium, r²SCAN's split-off energies were typically 5% under the measured ones (in Carrier and Wei, arXiv:cond-mat/0403409), while its gaps are usually too narrow, and its spin splittings have had only one test against measurement (Sakano et al., arXiv:1205.3005)."}, "notes": ["The bands, and so the gap, were made self-consistent with spin–orbit coupling, with no atom moved.", "The crystal has an inversion, which with time reversal keeps every level twofold, so no band's spins are split.", "Coordinates of k are in the reciprocal axes of the conventional cell.", "The remaining notes are on the crystal's structure and ground state.", "In a crystal of molecules, the gap in r²SCAN+rVV10 was typically 35 to 45% narrower than by G₀W₀ in our tests."], "values": {"r²SCAN_gap_without_the_coupling_eV": 3.8, "r²SCAN_gap_with_the_coupling_eV": 3.8, "valence_top_at": "zone-boundary point k = (0.5, 0, −0.5)", "conduction_bottom_at": "zone-boundary point k = (0, 0.5, 0)", "valence_spin_splitting_meV": 0, "valence_spin_splitting_coefficient_α_eV_Å": 0, "conduction_spin_splitting_meV": 0, "conduction_spin_splitting_coefficient_α_eV_Å": 0}, "structure": {"cell": {"a": 5.262, "b": 9.932, "c": 11.572, "alpha": 108.88, "beta": 101.97, "gamma": 92.28}, "sites": [["C", "2i", 0.0026, 0.1764, 0.158], ["C", "2i", 0.0523, 0.327, 0.7095], ["C", "2i", 0.0754, 0.4752, 0.7382], ["C", "2i", 0.0602, 0.4442, 0.1777], ["C", "2i", 0.1055, 0.74, 0.2379], ["C", "2i", 0.2156, 0.5159, 0.1261], ["C", "2i", 0.2199, 0.1434, 0.2487], ["C", "2i", 0.2457, 0.6618, 0.1538], ["C", "2i", 0.2536, 0.2845, 0.0469], ["C", "2i", 0.2636, 0.216, 0.3778], ["C", "2i", 0.3612, 0.909, 0.5849], ["C", "2i", 0.3874, 0.044, 0.2042], ["C", "2i", 0.4047, 0.9825, 0.7129], ["C", "2i", 0.4728, 0.1906, 0.4604], ["H", "2i", 0.0561, 0.9143, 0.9292], ["H", "2i", 0.1222, 0.8555, 0.2634], ["H", "2i", 0.1691, 0.8001, 0.8041], ["H", "2i", 0.1587, 0.264, 0.6442], ["H", "2i", 0.1343, 0.2934, 0.4136], ["H", "2i", 0.1989, 0.9288, 0.5199], ["H", "2i", 0.278, 0.0603, 0.7505], ["H", "2i", 0.3714, 0.7122, 0.1126], ["H", "2i", 0.3592, 0.9879, 0.1044], ["H", "2i", 0.491, 0.7509, 0.4397], ["O", "2i", 0.3276, 0.176, 0.9863], ["O", "2i", 0.3319, 0.4178, 0.0462], ["N", "2i", 0.0853, 0.2997, 0.1253], ["Br", "2i", 0.2907, 0.5578, 0.6602]], "relaxed_in": "r²SCAN+rVV10", "starting_structure": "a measured one from the Crystallography Open Database"}, "ground_state": {"method": "r²SCAN+rVV10", "program": "dft", "energy_above_hull_meV_per_atom": 257, "magnetic_order": "none"}, "notes_on_the_results": {"notes": ["Without the coupling, neither edge is a threefold level that lies clear of the other bands, so no split-off energy is given."]}, "run_times": {"this_property": ["r²SCAN single point, 2 runs (56 atoms): 9 s (16 k-points) and 32 s (72 k-points) on 16 vCPUs (Intel Xeon).", "r²SCAN single point with band energies, 3 runs (56 atoms, 16 k-points): from 10 s (bands at 29 k-points) to 22 s (bands at 81 k-points) on 16 vCPUs, summing to 45 s.", "r²SCAN+SOC single point with band energies (56 atoms, 16 k-points, with a search for the band edges over many further k-points): 33 s on 16 vCPUs (Intel Xeon).", "Together these used 32 vCPU-minutes."]}}